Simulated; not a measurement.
{"property": "formation energy and charge levels of a defect in a 2D semiconductor or insulator", "host": "monolayer h-BN (honeycomb)", "formula": "BN", "defect": "Si on a site of B", "symbol": "Si_B", "series": ["Atoms on a site of B, in monolayer h-BN, with what is put in changing", "Monolayers with Si on the site of a cation, with the host changing"], "method": "Plane-wave PAW DFT in our DFT code, on a free-standing monolayer that repeats only in its plane, with no symmetry and no vibrations. r²SCAN+rVV10 made 50 rough relaxations in a cell of 50 sites at one k-point, from different sites, remade bonds, random moves and net spins, and from the lowest neutral shapes among 120 relaxations in the learned potential PET-MAD and in another. r²SCAN+rVV10 relaxed the lowest few at each charge in the main cell of 162 sites at Γ, and HSE06, which has no dispersion here, relaxed the lowest few of those, and each charge's shape at the next. r²SCAN+rVV10 also tried HSE06's lowest. rev-vdW-DF2 relaxed only r²SCAN+rVV10's lowest, or failing that HSE06's. Each of these three functionals has its own lattice, which is held. Forces were brought under 0.025 eV/Å. The charges from −2 to +2 were tried. The screened hybrid is a single point on HSE06's structure. It is r²SCAN with a share of exact exchange that follows the sheet's calculated screening, from 18% at short range to 100% at long range. Spin–orbit coupling is only in the values that name it, which are single points with any moment along the normal. Each listed charge's lowest state in the main cell was tested by our DFT code's search for lower electronic states. A charged cell is corrected to a lone defect by our own form of the dielectric-slab correction (after Komsa and others, Phys. Rev. X 4, 031044), with r²SCAN+rVV10's static polarisabilities and the far atoms' potentials. The large cell has 288 sites.", "lab_check_and_known_error": "This kind missed its lab check for levels, sites and ionisation energies, and passed it for the type of doping. The levels were measured by tunnelling in Mo and W dichalcogenides on substrates, while these sheets are free, and are themselves uncertain by 0.1 to 0.35 eV. With spin–orbit shifts added, HSE06's one-electron levels missed 21 measured depths by 0.30 eV on average (14% of the gap, against a mark of 10%), mostly by being shallower, and ordered 87% of clearly different pairs rightly. Its charge transition levels missed 12 by 0.29 eV (15%), the screened hybrid's by 0.27 (14%), and both ordered only 55% rightly. HSE06 had the measured type of doping in 24 of 26 cases, and the site, shape or spin in 10 of 14, some of them measured on thicker crystals, and two hosts' ionisation energies missed by 3% on average. Before doubtful measurements were set aside those were 25 of 29, 10 of 15 and, for three hosts, 6%. No formation energy was checked against a measurement. In r²SCAN+rVV10, and mostly in Mo and W dichalcogenides, a cell about twice as large moved formation energies and levels by 0.02 eV on average (under 1% of the mean energy or gap), though a shallow carrier's can move by 0.2. In that functional VASP repeated 49 formation energies to 0.02 eV on average (0.7% of their mean size), and 99 levels to under 0.01 eV (0.3% of the gap). In 59 cases from across this kind, a search with three times the starts found an HSE06 state that was over 0.1 eV lower (4% of a typical gap) at 10 of 195 charges, by up to 0.85 eV, though at none in a Mo or W dichalcogenide.", "definitions": "A defect counts as named while its guests stay near their sites and no other atom leaves its own by most of a bond. Other defects of the same atoms, such as swaps, weren't searched in full. Charge transition levels are thermodynamic, between the lowest shapes and spins found at each charge, and include the weakly screened energy of charging a sheet in vacuum. Of the band gaps, only the screened hybrid's and G₀W₀'s have that energy too, so a level just beyond another method's edge (a negative depth) can be inside a free sheet's gap. The screened hybrid's depths can be a few tenths of an eV too large, as its gap is mostly wider than G₀W₀'s and lacks spin–orbit coupling. A substrate or a dielectric would narrow the gap, and make donors and acceptors shallower. A carrier spreads over the cell if its mean weight on the outer half of the atoms is over 60% of that on all. A charge that is only such a carrier isn't counted, and a method that doesn't hold a charge has no value for its levels. A defect that is positive at mid-gap acts as a donor, and one that is negative as an acceptor, while a neutral one may still be a deep trap. There two charges are given where a level lies within 0.1 eV, and a neutral defect's spread carrier counts as given up. The screening length is 2π times the in-plane polarisability. One-electron levels are Kohn–Sham eigenvalues above that method's valence band, aligned by the far atoms with no charge correction. They're among the ten bands on either side of the last filled one, less those that spread over the cell. Without spin or spin–orbit coupling each holds two electrons. HSE06's solid reservoirs have r²SCAN+rVV10's cells, which are scaled to its own minimum unless they hold layers, chains or molecules. In a limit that is rich in one of the host's elements, the monolayer sets the other's, and no further compound is considered. A method in which the monolayer is unstable against its elements has no such limits. Heights count from the bent sheet, and nearest atoms are in Å from the defect's middle, with z along the normal. Moments are Hirshfeld's. A small v is a vacancy.", "notes": ["The bottom of this sheet's conduction band is a weakly bound state near the vacuum level, so depths from it are less sure.", "Si_B(+1) bends or strains the whole cell, so its energy depends on the cell's size.", "Si_B(-1) bends or strains the whole cell, so its energy depends on the cell's size.", "At the charge +2, r²SCAN+rVV10 didn't hold a further hole at the defect.", "At the charge -2, r²SCAN+rVV10 didn't hold a further electron at the defect."], "host_values": {"lattice_constants_Å": {"HSE06": [2.495], "r²SCAN+rVV10": [2.499], "rev-vdW-DF2": [2.509]}, "bonds_in_HSE06_Å": {"B–N": [1.44]}, "band_gap_eV": {"HSE06": 5.67, "screened hybrid": 7.72, "r²SCAN+rVV10": 5.21, "rev-vdW-DF2": 4.36, "r²SCAN+rVV10 with spin–orbit coupling": 5.21, "G₀W₀ from r²SCAN, on HSE06's structure": 7.34}, "valence_band_from_the_vacuum_eV": {"HSE06": -6.57, "screened hybrid": -7.85, "r²SCAN+rVV10": -6.04, "rev-vdW-DF2": -5.97, "r²SCAN+rVV10 with spin–orbit coupling": -6.04}, "static_screening_length_in_r²SCAN+rVV10_Å": 8.6, "formation_energy_eV_per_formula_unit": {"HSE06": -2.67, "r²SCAN+rVV10": -2.69, "rev-vdW-DF2": -2.55}}, "formation_energy_when_neutral_eV": {"caution": "Some of these results are doubtful; see the notes after them.", "from diamond-structure Si and α-B": {"HSE06": 3.1, "r²SCAN+rVV10": 2.94, "rev-vdW-DF2": 3.01, "r²SCAN+rVV10 in the large cell": 2.94}, "on the two limits": "They are lower bounds, since a guest's own compounds with the host's elements may form first, which can raise them by several eV.", "B-rich, with Si from diamond-structure Si": {"HSE06": 3.1, "r²SCAN+rVV10": 2.94, "rev-vdW-DF2": 3.01}, "N-rich, with Si from diamond-structure Si": {"HSE06": 0.43, "r²SCAN+rVV10": 0.26, "rev-vdW-DF2": 0.46}, "notes_on_the_results": {"caution": ["The defect bends or strains the whole cell, so its energies depend on the cell's size, and a substrate would change them."]}}, "charge_with_the_Fermi_level_at_mid_gap": {"HSE06": "0", "screened hybrid": "0", "r²SCAN+rVV10": "0", "rev-vdW-DF2": "0"}, "charges_stable_within_the_gap": {"HSE06": [1, 0, -1], "screened hybrid": [1, 0, -1]}, "charge_transition_levels": [{"transition": "(+1/0)", "from_the_vacuum_eV": {"HSE06": -4.93, "screened hybrid": -5.03, "r²SCAN+rVV10": -4.99, "rev-vdW-DF2": -5.09, "r²SCAN+rVV10 with spin–orbit coupling": -4.99, "r²SCAN+rVV10 in the large cell": -4.98}, "above_the_valence_band_eV": {"HSE06": 1.64, "screened hybrid": 2.82, "r²SCAN+rVV10": 1.05, "rev-vdW-DF2": 0.89, "r²SCAN+rVV10 with spin–orbit coupling": 1.05, "r²SCAN+rVV10 in the large cell": 1.06}, "below_the_conduction_band_eV": {"HSE06": 4.03, "screened hybrid": 4.9, "r²SCAN+rVV10": 4.15, "rev-vdW-DF2": 3.48, "r²SCAN+rVV10 with spin–orbit coupling": 4.15, "r²SCAN+rVV10 in the large cell": 4.14}}, {"transition": "(0/-1)", "from_the_vacuum_eV": {"HSE06": -2.18, "screened hybrid": -2.09, "r²SCAN+rVV10": -2.14, "rev-vdW-DF2": -2.59, "r²SCAN+rVV10 with spin–orbit coupling": -2.14, "r²SCAN+rVV10 in the large cell": -2.14}, "above_the_valence_band_eV": {"HSE06": 4.39, "screened hybrid": 5.76, "r²SCAN+rVV10": 3.9, "rev-vdW-DF2": 3.38, "r²SCAN+rVV10 with spin–orbit coupling": 3.9, "r²SCAN+rVV10 in the large cell": 3.9}, "below_the_conduction_band_eV": {"HSE06": 1.28, "screened hybrid": 1.96, "r²SCAN+rVV10": 1.3, "rev-vdW-DF2": 0.98, "r²SCAN+rVV10 with spin–orbit coupling": 1.3, "r²SCAN+rVV10 in the large cell": 1.31}}], "agreement_of_the_methods": "HSE06, r²SCAN+rVV10 and rev-vdW-DF2 agree on the sign of the formation energy from the elements, and span 0.16 eV, or 5% of the largest. HSE06, screened hybrid, r²SCAN+rVV10 and rev-vdW-DF2 agree on its charge at mid-gap. From the vacuum, the 4 functionals' (+1/0) levels span 0.16 eV, or 3% of HSE06's gap. From the vacuum, the 4 functionals' (0/-1) levels span 0.50 eV, or 9% of HSE06's gap.", "states": [{"charge": 1, "method": "HSE06", "net_spin_μB": 0, "structure": "One Si lies 0.21 Å along the normal from a site of B, with 3 N at 1.62 Å. The sheet bends by 0.7 Å across the cell.", "Bader_charges_e": ["Si +3.10"], "one_electron_levels_in_the_gap_eV": {"HSE06": ["4.28: empty, 47% on Si, 37% on N, 16% on B", "4.95: empty, 42% on N, 30% on Si, 28% on B", "5.41: empty, 75% on B, 25% on N", "5.49 (×2): empty, 70% on B, 28% on N"], "r²SCAN+rVV10 with spin–orbit coupling": ["3.51 (×2): empty", "4.33 (×2): empty", "4.66 (×2): empty", "4.75 (×4): empty", "5.12 (×2): empty", "5.17 (×4): empty"]}, "charge_correction_eV": 0.91, "nearest_atoms": ["Si 0.00 0.00 0.84", "N 0.00 1.61 0.76", "N 1.40 -0.81 0.76", "N -1.40 -0.81 0.77", "B -1.30 2.25 0.58", "B 1.30 -2.25 0.58", "B 2.60 0.00 0.57", "B 1.30 2.25 0.57", "B -2.60 0.00 0.58", "B -1.30 -2.25 0.58", "N 2.51 1.45 0.53", "N -2.51 1.45 0.55", "N 0.00 -2.90 0.54"]}, {"charge": 0, "method": "HSE06", "net_spin_μB": 1, "structure": "One Si lies 0.82 Å along the normal from a site of B, with 3 N at 1.70 Å. The sheet bends by 0.7 Å across the cell.", "largest_moments_μB": ["Si 0.68", "N 0.07", "N 0.07", "N 0.07"], "Bader_charges_e": ["Si +2.38"], "one_electron_levels_in_the_gap_eV": {"HSE06": ["1.49: up, filled, 57% on Si, 35% on N, 8% on B", "4.35: down, empty, 61% on Si, 26% on N, 13% on B"], "r²SCAN+rVV10 with spin–orbit coupling": ["1.34: filled", "3.73: empty"]}, "nearest_atoms": ["Si 0.00 0.00 1.46", "N 0.00 1.58 0.81", "N 1.37 -0.79 0.81", "N -1.37 -0.79 0.82", "B 2.54 -0.01 0.56", "B -1.26 2.21 0.56", "B 1.26 2.21 0.56", "B -2.54 -0.01 0.56", "B 1.28 -2.20 0.56", "B -1.28 -2.20 0.56", "N 2.50 1.44 0.53", "N -2.50 1.44 0.53", "N 0.00 -2.89 0.54"]}, {"charge": -1, "method": "HSE06", "net_spin_μB": 0, "structure": "One Si lies 1.13 Å along the normal from a site of B, with 3 N at 1.81 Å. The sheet bends by 0.7 Å across the cell.", "Bader_charges_e": ["Si +1.66"], "one_electron_levels_in_the_gap_eV": {"HSE06": ["0.08: filled, 82% on N, 11% on B, 7% on Si", "0.65 (×2): filled, 83% on N, 16% on B", "3.32: filled, 65% on Si, 25% on N, 9% on B"], "r²SCAN+rVV10 with spin–orbit coupling": ["0.11 (×2): filled", "0.69 (×4): filled", "3.15 (×2): filled"]}, "charge_correction_eV": 0.97, "nearest_atoms": ["Si 0.00 0.00 1.77", "N 1.34 -0.77 0.83", "N -1.34 -0.77 0.83", "N 0.00 1.55 0.83", "B 1.27 -2.16 0.56", "B 2.51 -0.02 0.56", "B -2.51 -0.02 0.56", "B -1.27 -2.16 0.56", "B -1.23 2.18 0.56", "B 1.23 2.18 0.56", "N 2.50 1.44 0.54", "N -2.50 1.44 0.55", "N 0.00 -2.89 0.54"]}], "run_times": ["r²SCAN+rVV10 single point in our DFT code (50 atoms): 9 s on 4 vCPUs (AMD EPYC).", "r²SCAN+rVV10 rough relaxations of the search, up to eight in turn, in our DFT code, 12 runs (50 atoms): 21 to 8,057 s each on 4 vCPUs (AMD EPYC, Intel Xeon).", "relaxations with a learned potential, and not DFT (50 atoms): 39 s on one shared H100.", "relaxations with the learned potential PET-MAD, and not DFT (50 atoms): 346 s on 16 vCPUs (AMD EPYC).", "r²SCAN+rVV10 single point in our DFT code, 5 runs (162 atoms): 28 to 54 s each on 16 vCPUs (AMD EPYC).", "r²SCAN+rVV10 relaxation in our DFT code, 5 runs (162 atoms): 131 to 3,072 s each on 16 vCPUs (AMD EPYC, Intel Xeon).", "HSE06 single point in our DFT code (162 atoms): 16 s on one H200.", "HSE06 relaxation in our DFT code, 5 runs (162 atoms): 14 to 24 s each on one H200.", "HSE06 search for a lower electronic state in our DFT code, 3 runs (162 atoms): 28 to 37 s each on one H200.", "r²SCAN+rVV10 search for a lower electronic state in our DFT code, 3 runs (162 atoms): 73 to 100 s each on 16 vCPUs (AMD EPYC).", "screened hybrid single point in our DFT code (162 atoms): 33 s on one H200.", "screened hybrid single point with a search for a lower electronic state in our DFT code, 3 runs (162 atoms): 36 to 79 s each on one H200.", "rev-vdW-DF2 single point in our DFT code (162 atoms): 27 s on 16 vCPUs (AMD EPYC).", "rev-vdW-DF2 relaxation with a search for a lower electronic state in our DFT code, 3 runs (162 atoms): 62 to 194 s each on 16 vCPUs (AMD EPYC).", "r²SCAN+rVV10 spin–orbit single point in our DFT code (162 atoms): 14 s on one H200.", "r²SCAN+rVV10 spin–orbit single point with a search for a lower electronic state in our DFT code, 2 runs (162 atoms): 15 to 23 s each on one H200.", "r²SCAN+rVV10 single point in our DFT code (288 atoms): 11 s on one H200.", "r²SCAN+rVV10 relaxation in our DFT code, 2 runs (288 atoms): 21 to 22 s each on one H200.", "r²SCAN+rVV10 relaxation in our DFT code (288 atoms): 18 s on one H100.", "r²SCAN+rVV10 spin–orbit single point with a search for a lower electronic state in our DFT code (162 atoms): 14 s on one H100."]}